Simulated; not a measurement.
{"formula": "Si3N4", "space_group": "P31c", "property": "Seebeck coefficient against doping and temperature", "of": {"carriers": "electrons"}, "method": {"name": "Boltzmann equation at a constant relaxation time, on r²SCAN's bands with spin–orbit coupling", "program": "The DFT code and BoltzTraP2 26.3.1", "known_error": "In our only tests with gaps over 1 eV in r²SCAN, on three oxides and TiCoSb, whose gaps reach 2.2 eV, it fell short of all 14 measured coefficients, typically by a third."}, "notes": ["BoltzTraP2 interpolated the bands from 73 k-points that symmetry leaves distinct, and misses further points near the edges by about 1 meV.", "Each mass is that of one parabolic band with as many electrons and the same conductivity or Seebeck coefficient.", "The values without an axis are for grains of all orientations side by side.", "While one sign of carrier conducts, the coefficient depends on how the relaxation time changes with energy, and not on its length. The second set of values has scattering in proportion to the density of states, which in doped crystals missed measurements by more, nearly always falling short, and sometimes had the wrong sign.", "Doping only moves the Fermi level in the static crystal's bands, which is crude at 10²¹ per cm³. Phonon drag and polarons are left out, and whether the crystal can be so doped or so heated isn't calculated.", "The remaining notes are on the crystal's structure and ground state.", "The gap in r²SCAN is typically 20 to 30% too narrow, by our tests."], "caution": "Some of these results are doubtful; see the notes after them.", "structure": {"cell": {"a": 7.752, "c": 5.619}, "sites": [["Si", "6c", 0.082, 0.5125, 0], ["Si", "6c", 0.0863, 0.8328, 0.2922], ["N", "2a", 0, 0, 0.2928], ["N", "2b", "1/3", "2/3", 0.9445], ["N", "6c", 0.0034, 0.6852, 0.0386], ["N", "6c", 0.0455, 0.3902, 0.2727]], "relaxed_in": "r²SCAN", "starting_structure": "a calculated one from the Materials Project"}, "values": {"net_doping_per_cm3": [1e+18, 1e+19, 1e+20, 1e+21], "seebeck_coefficient_microvolt_per_K": {"300 K": [-527, -331, -150, -53], "600 K": [-627, -430, -240, -101], "900 K": [-693, -495, -301, -137]}, "seebeck_coefficient_with_scattering_by_density_of_states_microvolt_per_K": {"300 K": [-471, -276, -105, 5], "600 K": [-560, -363, -173, -31], "900 K": [-616, -418, -225, -66]}, "seebeck_coefficient_by_axis_microvolt_per_K": {"a": {"300 K": [-526, -329, -149, -51], "600 K": [-624, -427, -237, -95], "900 K": [-687, -489, -295, -128]}, "c": {"300 K": [-529, -333, -153, -56], "600 K": [-633, -435, -245, -110], "900 K": [-704, -506, -313, -151]}}, "conductivity_over_relaxation_time_1e18_per_ohm_m_s": {"300 K": [0.033, 0.33, 3.2, 24], "600 K": [0.03, 0.29, 2.9, 23], "900 K": [0.026, 0.26, 2.5, 21]}, "conductivity_over_relaxation_time_by_axis_1e18_per_ohm_m_s": {"a": {"300 K": [0.033, 0.33, 3.1, 23], "600 K": [0.029, 0.29, 2.8, 22], "900 K": [0.025, 0.25, 2.4, 20]}, "c": {"300 K": [0.034, 0.33, 3.3, 26], "600 K": [0.031, 0.31, 3.0, 26], "900 K": [0.028, 0.28, 2.7, 24]}}, "fermi_level_above_the_conduction_band_bottom_eV": {"300 K": [-0.09, -0.03, 0.05, 0.23], "600 K": [-0.25, -0.12, 0.01, 0.21], "900 K": [-0.43, -0.25, -0.06, 0.18]}, "conductivity_mass_in_electron_masses": {"300 K": [0.86, 0.86, 0.89, 1.2], "600 K": [0.95, 0.96, 0.98, 1.2], "900 K": [1.1, 1.1, 1.1, 1.3]}, "seebeck_mass_in_electron_masses": {"300 K": [1.3, 1.3, 1.3, 1.8], "600 K": [1.4, 1.4, 1.4, 1.8], "900 K": [1.6, 1.6, 1.6, 1.8]}, "highest_power_factor_over_relaxation_time_1e10_W_per_m_K2_s": {"300 K": 7.3, "600 K": 23, "900 K": 40}, "doping_at_that_power_factor_per_cm3": {"300 K": 1e+20, "600 K": 1e+21, "900 K": 9e+20}, "seebeck_coefficient_at_that_power_factor_microvolt_per_K": {"300 K": -130, "600 K": -101, "900 K": -141}, "gap_of_these_bands_eV": 5.34}, "ground_state": {"method": "r²SCAN", "program": "dft", "energy_above_hull_meV_per_atom": 0, "magnetic_order": "none"}, "notes_on_the_results": {"notes": ["The bands have a gap of 5.34 eV, against a gap of 5.34 eV without spin–orbit coupling.", "Within 0.3 eV of their bottom, the conduction bands have minima at Γ (one valley, shared by 2 bands) and at Γ (one valley, 0.25 eV higher).", "The highest power factor is sought among the dopings of 10¹⁷ to 10²¹ per cm³ that give the coefficient the carriers' own sign, and leave the Fermi level within 0.5 eV of the gap. At 600 K it is still rising at one of those limits."]}, "run_times": {"this_property": ["r²SCAN+SOC single point with band energies, 3 runs (28 atoms, 36 k-points): from 56 s (bands at 26 k-points) to 1.7 min (bands at 73 k-points) on 16 vCPUs (AMD EPYC), summing to 3.8 min.", "BoltzTraP2, band interpolation and Boltzmann transport (28 atoms, 28 bands, 73 irreducible k-points): 7 s on 4 vCPUs (AMD EPYC).", "BoltzTraP2, band interpolation and search for valleys (28 atoms, 28 bands, 73 irreducible k-points): 3 s on 4 vCPUs (AMD EPYC).", "Together these used 61 vCPU-minutes."]}}